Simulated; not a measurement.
{"title": "A matched pair for the selective deposition of HfO₂: HfCl₄, with BuSH as the inhibitor, on oxidised Mo and on SiO₂", "precursor": "HfCl₄ [hafnium tetrachloride]", "inhibitor": "BuSH [butanethiol]", "co-reactant": "H₂O [water]", "series": ["Selective deposition: HfCl₄ [hafnium tetrachloride], after BuSH [butanethiol], on two surfaces. The first is each member in turn, and the second is amorphous SiO₂ with 4.1 OH per nm²", "Selective deposition: HfCl₄ [hafnium tetrachloride], after each inhibitor, on two surfaces. The first is amorphous MoO₃ with 4.1 OH per nm² (a model of molybdenum's native oxide), and the second is amorphous SiO₂ with 4.1 OH per nm²"], "method": "Plane-wave PAW DFT, on periodic slabs. Learned potentials quenched any glass and proposed the poses and paths, and r²SCAN+rVV10 refined the lowest, so it gives the structures, bond lengths and charges. The other functionals' energies are single points on those structures, with hybrids only where the slab has a gap. A lower pose or path may exist, and only a few sorts of first reaction were searched. On a layer those were up to three sorts at what is left of the surface, and one attack on the inhibitor.", "known_errors": "Such calculations failed our test of whether they predict a measured selectivity. A kinetic rule, which we fixed beforehand, turned their energies into a call of growth on one surface, on the other, or with no selectivity. It was right for 22 of 50 published cases (44%), where always saying “no selectivity” is right for 25. Of the 25 selective cases it got 6 and had 3 backwards, and it called 9 of the other 25 selective. Where all the functionals agreed it was right for 19 of 38. On 24 further cases it got 11, as does that same guess. This tests the slabs, the energies and that rule together, and says nothing of any one energy's accuracy. The simpler comparisons of rates that are given here weren't tested themselves, and neither they nor the methods' agreement should be read as a forecast of whether or where a film grows. Each surface is one small, ideal patch, which is taken to stay as it is. A rate is that of the most reactive site that was found, however scarce, so a face with few such sites can seem as reactive as one with many. Steps, grain boundaries, dirt, later reactions, the precursor's decomposition in the gas and the growth of nuclei are left out, so a ratio of first steps' rates isn't a film's selectivity. This method's transition states missed our check against measurements: r²SCAN+rVV10 put 18 of 19, mostly of small molecules on silicon and metals, lower against the gas than experiments do, and was off by 0.38 eV on average (76% of their mean size, or 3.7 decades in a rate at 250 °C), and rev-vdW-DF2 by 0.30 eV (59%). A second check judged r²SCAN+rVV10's mean errors by pass marks that we fixed beforehand. Its measurements are mostly of small molecules, and its desorptions mostly of weakly bound ones, near 200 K. The 55 free-energy barriers to desorption from metals were 22% off, mostly too high, which passes, but is no better than guessing one value for all (rev-vdW-DF2 was 30% off, mostly too low, and misses). Without Au and Ag r²SCAN+rVV10's error is 32%, which would miss. The 31 on bare oxides and graphite were 18% off, which passes (rev-vdW-DF2 was 29% off, and misses). The 20 prefactors of desorption were 1.5 decades off, mostly too high, which only just passes, but is no better than guessing one value for all. The 16 free-energy barriers to a first reaction on metals were 26% off, mostly too low, which misses (rev-vdW-DF2 was 26% off, mostly too low, and misses). The 14 free-energy barriers to a layer's decomposition on metals were 51% off, mostly too high, which misses, and is no better than guessing one value for all (rev-vdW-DF2 was 50% off, and misses). The worst was four times too high, in a perfect layer that left its fragments no free site, and 3 more layers gave no value. The 10 chances that a precursor reacts at a collision were 4.2 decades off, too high in 8, which misses, and is no better than guessing one value for all (rev-vdW-DF2 was 4.0 decades off, too high in 8, and misses). About half of those references are our estimates from the dose that saturates a face, whereas the calculation is for its best site. The 12 chances that H₂ or CH₄ reacts at a collision with a metal were 1.6 decades off, too high in 12, which passes (rev-vdW-DF2 was 1.0 decades off, too high in 10, and passes). The 43 full layers' densities were 27% off, which misses. On metals the outcome was right for 42 of 43 molecules that react on heating, and 18 of 27 that leave whole, which misses. Another 5 of its slowest cases hadn't ended. No rate was checked for a precursor of Mo, Ru or Hf, on a native oxide, or for any precursor on a layer. The SiO₂ slab isn't in its lowest form. The values here count from the slab as it was prepared, unless they say otherwise.", "definitions": "Energies are electronic ones, in eV, with no zero-point term. A binding energy, a top and a reaction energy count from the surface and the molecule apart, and are negative where they lie lower. A reaction's top is its highest saddle, or what stands in for one, and its products may lie higher still. Its barrier is that top above the whole molecule's bound state, as it's given. No barrier was searched between that state and the gas or a path's start, so the desorption barrier is taken as the binding's size. A reaction's values are those of the site where its path was followed, and its product may lie lower at another. A table of the fastest reaction's rates takes each method's own fastest at each temperature. But on a layer each reaction's way in from the gas was followed too, and gives the top where it's the harder step. A layer's loss counts from the intact layer, with any co-reactant apart. It's that of one of the better-held molecules, so a weaker one may go sooner, and the last ones later. A method that has no value for it is given r²SCAN+rVV10's in the fates. Those and the uptakes are a freshly dosed layer's, before any co-reactant. A star marks what is bound to the surface, and ·H a molecule or ligand that has taken up a hydrogen.", "rates": {"about": "Rates are by transition-state theory, from each named method's energies on r²SCAN+rVV10's structures, with a value for each temperature. The spread is the range of the methods' logarithms. rev-vdW-DF2 and optB88-vdW are close kin, so their agreement shows little. Gases are ideal, with their translation, rigid rotation, symmetry number and spin. Calculated vibrations are r²SCAN+rVV10's harmonic ones, of the whole molecule and of the surface's light atoms that it engages. A small imaginary one counts as real, and any under 50 cm⁻¹ is raised to that. Vibrations from the clean face are r²SCAN+rVV10's harmonic ones for the same sort of state without the inhibitor, so they leave out any entropy that crowding takes. Estimated vibrations come from a rule of ours, which turns a gas's rigid motions into soft vibrations and is fitted to calculated ones, so their prefactors are only typical ones. On 919 calculated states, most of them outside that fit, it misses the free energy's thermal part by 12% on average (about 13-fold in a rate at 280 °C), and by far more with bulky ligands, so it's shifted to match a like calculated state where there is one. Every site is taken to cover 0.2 nm², to match the calculated one, to ignore its neighbours and to trap each molecule that strikes it while it's empty. Desorption follows from that by detailed balance. “At once” marks a constant over kT/h, about 10¹³ s⁻¹, where this theory fails and no spread is given. A reaction's rate is how fast an unreacted site is converted for good, if that were its only reaction. A product can fall back until its by-product leaves, or until a further step uses it up, which is assumed to take a second. Only the time that a site spends unreacted is counted, so a rate can exceed that step's. A layer's group that leaves as a molecule counts as lost only once it's in the gas. The rate includes the wait for a molecule, so it can't exceed the collisions, and methods that all reach that limit may still differ on the barrier. Tunnelling, other conformers and a weakly bound molecule's free gliding are left out, so the spread isn't the whole error. These are single steps on an ideal face, and not rates of growth.", "celsius": [150, 250, 350], "pressures_Pa": {"inhibitor": 100, "co-reactant": 100}}, "surfaces": {"oxidised Mo": {"is": "amorphous MoO₃ with 4.1 OH per nm² (a model of molybdenum's native oxide)", "note": "This is one patch of 1.5 nm² of one glass, whose sites differ from each other and from other patches'. It has a hollow about 5 Å deep. All of its Mo is Mo(VI), where a real native oxide has lower oxides and the metal beneath it, which can take or give electrons.", "slab's_band_edges_from_the_vacuum_eV": {"r²SCAN+rVV10": {"highest_filled": -8.36, "lowest_empty": -6.07}, "HSE06-D3(BJ)": {"highest_filled": -9.15, "lowest_empty": -5.84}}}, "SiO₂": {"is": "amorphous SiO₂ with 4.1 OH per nm²", "note": "This is one patch of 1.5 nm² of one glass, whose sites differ from each other and from other patches'. It has strained small rings, and hollows about 5 Å deep.", "slab's_band_edges_from_the_vacuum_eV": {"r²SCAN+rVV10": {"highest_filled": -8.15, "lowest_empty": -1.93}, "HSE06-D3(BJ)": {"highest_filled": -9.09, "lowest_empty": -1.75}}}}, "precursor_on_the_clean_surfaces": {"oxidised Mo": {"cell": "1.46 nm², 105 atoms before the gas, 1×1 k-points and 540 eV", "doubts": ["Some of these results are doubtful; see the notes after them."], "whole_molecule": {"held_by": "2 bonds between its Hf and the face's O, 1 bond between its Cl and the face's Mo and 2 hydrogen bonds between its Cl and the face's H", "shortest_distances_Å": {"its Hf to the face's O": 2.16, "its Cl to the face's Mo": 2.8, "its Cl to the face's H": 2.08}, "its_most_stretched_bond": "Hf–Cl, by 14%", "bader_charge_of_the_bound_molecule_e": 0.04, "binding_energy_eV": {"r²SCAN+rVV10": -1.42, "rev-vdW-DF2": -1.02, "optB88-vdW": -1.31, "HSE06-D3(BJ)": -1.11, "ωB97M-V": -1.25, "spread": "0.40 eV (28%)"}, "vibrations": "calculated", "desorption": {"log10_prefactor_per_second_at_250_C": 17.4, "log10_rate_constant_per_second": {"r²SCAN+rVV10": [1.6, 4.7, 6.7], "rev-vdW-DF2": [6.3, 8.4, 9.9], "optB88-vdW": [2.9, 5.7, 7.6], "HSE06-D3(BJ)": [5.3, 7.7, 9.2], "ωB97M-V": [3.6, 6.3, 8.1], "spread": [4.7, 3.7, 3.2]}}}, "fastest_reaction_by_r²SCAN+rVV10_at_250_C": {"equation": "O–H* + HfCl₄ → O–HfCl₃* + HCl", "sort": "exchange of its Cl with the face's O–H", "lengths_at_its_top_Å": {"O–H, parting": 1.4, "H–Cl, forming": 1.42, "Hf–O, forming": 2.15}, "desorption_barrier_of_the_by_product_eV": {"r²SCAN+rVV10": 0.61, "rev-vdW-DF2": 0.5, "optB88-vdW": 0.6, "HSE06-D3(BJ)": 0.55, "ωB97M-V": 0.54, "spread": "0.11 eV (18%)"}, "vibrations": "calculated", "log10_prefactor_per_second_at_250_C": 12.7}, "other_reactions": [{"equation": "HfCl₄ → HfCl₃* + Cl*", "doubts": ["Some of these results are doubtful; see the notes after them."], "r²SCAN+rVV10": {"reaction_energy_eV": -1.01}, "notes_on_the_results": {"doubts": ["Its top is a constrained structure, and no saddle.", "At 250 °C its product mostly falls back."]}}], "notes_on_the_results": {"doubts": ["The face has rearranged under the bound molecule, in that 1 of its Mo–O and 1 of its O–H bonds parted. The binding includes that, and no barrier to it was searched for.", "D3's coefficients for Mo switch near these structures, by a step of about 0.18 eV for each such atom, so HSE06-D3(BJ)'s values are less sure."]}}, "SiO₂": {"whole_molecule": {"held_by": "2 bonds between its Hf and the face's O and 2 hydrogen bonds between its Cl and the face's H", "shortest_distances_Å": {"its Hf to the face's O": 2.32, "its Cl to the face's H": 2.36}, "its_most_stretched_bond": "Hf–Cl, by 6%", "bader_charge_of_the_bound_molecule_e": -0.04, "binding_energy_eV": {"r²SCAN+rVV10": -1.32, "rev-vdW-DF2": -1.03, "optB88-vdW": -1.28, "HSE06-D3(BJ)": -1.36, "ωB97M-V": -1.44, "spread": "0.41 eV (31%)"}, "vibrations": "calculated", "desorption": {"log10_prefactor_per_second_at_250_C": 17.4, "log10_rate_constant_per_second": {"r²SCAN+rVV10": [3.0, 5.7, 7.6], "rev-vdW-DF2": [6.4, 8.5, 9.9], "optB88-vdW": [3.5, 6.2, 8.0], "HSE06-D3(BJ)": [2.5, 5.4, 7.3], "ωB97M-V": [1.6, 4.6, 6.7], "spread": [4.8, 3.9, 3.2]}}}, "fastest_reaction_by_r²SCAN+rVV10_at_250_C": {"equation": "O–H* + HfCl₄ → O–HfCl₃* + HCl", "sort": "exchange of its Cl with the face's O–H", "lengths_at_its_top_Å": {"O–H, parting": 1.39, "H–Cl, forming": 1.43, "Hf–O, forming": 2.1}, "desorption_barrier_of_the_by_product_eV": {"r²SCAN+rVV10": 0.5, "rev-vdW-DF2": 0.4, "optB88-vdW": 0.49, "HSE06-D3(BJ)": 0.43, "ωB97M-V": 0.49, "spread": "0.10 eV (20%)"}, "vibrations": "calculated", "log10_prefactor_per_second_at_250_C": 12.5}}}, "inhibitor_on_the_clean_surfaces": {"oxidised Mo": {"cell": "1.46 nm², 105 atoms before the gas, 1×1 k-points and 540 eV", "doubts": ["Some of these results are doubtful; see the notes after them."], "whole_molecule": {"held_by": "1 hydrogen bond between its S and the face's H", "shortest_distances_Å": {"its S to the face's H": 2.07}, "bader_charge_of_the_bound_molecule_e": 0.14, "binding_energy_eV": {"r²SCAN+rVV10": -0.9, "rev-vdW-DF2": -0.82, "optB88-vdW": -1.03, "HSE06-D3(BJ)": -0.83, "spread": "0.21 eV (23%)"}, "vibrations": "calculated", "desorption": {"log10_prefactor_per_second_at_250_C": 17.7, "log10_rate_constant_per_second": {"r²SCAN+rVV10": [8.4, 10.2, 11.4], "rev-vdW-DF2": [9.3, 10.9, 12.0], "optB88-vdW": [6.8, 8.9, 10.3], "HSE06-D3(BJ)": [9.2, 10.8, 11.9], "spread": [2.5, 2.0, 1.7]}}}, "fastest_reaction_by_r²SCAN+rVV10_at_250_C": {"equation": "OH* + BuSH → SBu* + H₂O (one of its paths)", "doubts": ["Some of these results are doubtful; see the notes after them."], "sort": "condensation of its S–H with the face's O–H group", "lengths_at_its_top_Å": {"S–H, parting": 1.71, "H–O, forming": 1.16, "Mo–S, forming": 2.49}, "vibrations": "calculated", "log10_prefactor_per_second_at_250_C": 12.4, "notes_on_the_results": {"doubts": ["Its saddle is DFT's version of a proposed path's top, and wasn't joined to the reactants and the product, so a higher one may lie on the way."]}}, "other_reactions": [{"equation": "BuSH → SBu* + H*, by S–H scission", "no_result": "DFT followed it, but its top, its product or its rate was unsound, so its values are left out. As calculated it wasn't clearly faster than those that are given, though it might be."}, {"equation": "OH* + BuSH → SBu* + H₂O (one of its paths)", "doubts": ["Some of these results are doubtful; see the notes after them."], "notes_on_the_results": {"doubts": ["Its rate has the by-product leave before the product takes its settled form. If the two go together, the reaction may last more readily than its rate says, by up to 1.6 decades in r²SCAN+rVV10 at 250 °C."]}}], "notes_on_the_results": {"doubts": ["D3's coefficients for Mo switch near these structures, by a step of about 0.18 eV for each such atom, so HSE06-D3(BJ)'s values are less sure."]}}, "SiO₂": {"whole_molecule": {"held_by": "2 hydrogen bonds between its S and the face's H", "shortest_distances_Å": {"its S to the face's H": 2.17}, "bader_charge_of_the_bound_molecule_e": 0.09, "binding_energy_eV": {"r²SCAN+rVV10": -0.94, "rev-vdW-DF2": -0.9, "optB88-vdW": -1.14, "HSE06-D3(BJ)": -1.03, "ωB97M-V": -0.94, "spread": "0.24 eV (26%)"}, "vibrations": "calculated", "desorption": {"log10_prefactor_per_second_at_250_C": 17.4, "log10_rate_constant_per_second": {"r²SCAN+rVV10": [7.6, 9.5, 10.8], "rev-vdW-DF2": [8.1, 9.9, 11.1], "optB88-vdW": [5.2, 7.5, 9.1], "HSE06-D3(BJ)": [6.5, 8.6], "ωB97M-V": [7.6, 9.5, 10.8]}}}, "fastest_reaction_by_r²SCAN+rVV10_at_250_C": {"equation": "OH* + BuSH → SBu* + H₂O", "sort": "condensation of its S–H with the face's O–H group", "lengths_at_its_top_Å": {"S–H, parting": 1.68, "Si–O, parting": 1.74, "H–O, forming": 1.16, "Si–S, forming": 2.47}, "desorption_barrier_of_the_by_product_eV": {"r²SCAN+rVV10": 0.2, "rev-vdW-DF2": 0.06, "optB88-vdW": 0.13, "HSE06-D3(BJ)": 0.06, "ωB97M-V": 0.17, "spread": "0.14 eV (70%)"}, "vibrations": "calculated", "log10_prefactor_per_second_at_250_C": 11.9}, "other_reactions": [{"equation": "BuSH → SBu* + H*, by S–H scission, opening one of the face's Si–O bonds", "notes_on_the_results": {"doubts": ["At 250 °C its product mostly falls back.", "A path with a saddle 0.12 eV lower was passed over, for its poorer product or its other stages."]}}]}}, "inhibitor_layers": {"oxidised Mo": {"form": "a layer of C₄H₉S from BuSH, held by S–Mo bonds, in place of some of the face's OH (BuSH + OH* → C₄H₉S* + H₂O)", "doubts": ["Some of these results are doubtful; see the notes after them."], "molecules_in_the_cell": 6, "molecules_per_nm2": 4.1, "height_Å": 4.1, "bonds_to_the_face": {"S–Mo": {"for_each_molecule": 1.3, "mean_Å": 2.45}}, "share_of_the_face_hidden_from_above": 0.89, "widest_opening_from_above_Å": 1.7, "widest_opening_with_one_missing_Å": 2.8, "energy_of_adding_the_first_eV": {"r²SCAN+rVV10": -0.06, "rev-vdW-DF2": -0.07, "optB88-vdW": -0.16, "HSE06-D3(BJ)": -0.28, "spread": "0.22 eV"}, "loss_by_heat": {"equation": "C₄H₉S* → C₄H₈ + SH*", "doubts": ["Some of these results are doubtful; see the notes after them."], "reaction_energy_with_the_by_product_in_the_gas_eV": {"r²SCAN+rVV10": 1.64, "rev-vdW-DF2": 1.57, "optB88-vdW": 1.79, "HSE06-D3(BJ)": 1.76, "spread": "0.22 eV (13%)"}, "vibrations": "calculated", "log10_rate_per_molecule_per_second": {"r²SCAN+rVV10": [-9.5, -5.1, -2.0], "rev-vdW-DF2": [-9.0, -4.7, -1.7], "optB88-vdW": [-9.5, -5.1, -2.1], "HSE06-D3(BJ)": [-10.4, -5.8]}, "notes_on_the_results": {"doubts": ["D3's coefficients for Mo switch near these structures, by a step of about 0.18 eV for each such atom, so HSE06-D3(BJ)'s values are less sure.", "The layer is crowded, in that its weakest molecule gains up to 0.3 eV less than a lone one in r²SCAN+rVV10. Any one molecule's loss can relieve that, so a fast loss may only thin the layer."]}}, "loss_by_H₂O": {"equation": "C₄H₉S* + H₂O → BuSH + OH*", "doubts": ["An estimate of a top's vibrations is raised by 0.18 eV at 500 K, which is the median excess of the calculated ones in like losses.", "Some of these results are doubtful; see the notes after them."], "reaction_energy_with_the_by_product_in_the_gas_eV": {"r²SCAN+rVV10": 0.2, "rev-vdW-DF2": 0.27, "optB88-vdW": 0.36, "HSE06-D3(BJ)": 0.73, "spread": "0.53 eV (265%)"}, "vibrations": "calculated and estimated", "log10_rate_per_molecule_per_second": {"r²SCAN+rVV10": [-8.8, -6.7, -5.2], "rev-vdW-DF2": [-9.7, -7.4, -5.8], "optB88-vdW": [-8.2, -6.2, -4.8], "HSE06-D3(BJ)": [-15.2, -11.8, -9.5], "spread": [7.0, 5.6, 4.7]}, "notes_on_the_results": {"doubts": ["A constrained structure stands in for its transition state, so its rate is rough.", "D3's coefficients for Mo switch near these structures, by a step of about 0.18 eV for each such atom, so HSE06-D3(BJ)'s values are less sure.", "The layer is crowded, in that its weakest molecule gains up to 0.3 eV less than a lone one in r²SCAN+rVV10. Any one molecule's loss can relieve that, so a fast loss may only thin the layer."]}}, "notes_on_the_results": {"doubts": ["By r²SCAN+rVV10 this form wouldn't be taken up in 100 s at 100 Pa and then stay for a second, between 100 and 300 °C, so the layer may not form.", "At 200 °C, with the inhibitor at 100 Pa and what it gives off at 0.1 Pa, this layer's free energy is up to 0.3 eV a cell above that of a layer of 5 molecules, by r²SCAN+rVV10 and a lone molecule's thermal terms. So it would fill only with more of the inhibitor, or less of that gas.", "D3's coefficients for Mo switch near these structures, by a step of about 0.18 eV for each such atom, so HSE06-D3(BJ)'s values are less sure."]}}, "SiO₂": {"form": "a layer of C₄H₉S from BuSH, held by S–Si bonds, in place of some of the face's OH (BuSH + OH* → C₄H₉S* + H₂O)", "molecules_in_the_cell": 5, "molecules_per_nm2": 3.4, "height_Å": 3.5, "bonds_to_the_face": {"S–Si": {"for_each_molecule": 1.0, "mean_Å": 2.11}}, "share_of_the_face_hidden_from_above": 0.94, "widest_opening_from_above_Å": 1.6, "widest_opening_with_one_missing_Å": 2.4, "face's_protons_left_in_the_cell": {"O–H": 1}, "energy_of_adding_the_first_eV": {"r²SCAN+rVV10": 0.24, "rev-vdW-DF2": 0.19, "optB88-vdW": 0.06, "HSE06-D3(BJ)": 0.06, "ωB97M-V": 0.2, "spread": "0.18 eV (75%)"}, "notes_on_the_results": {"doubts": ["By r²SCAN+rVV10 this form wouldn't be taken up in 100 s at 100 Pa and then stay for a second, between 100 and 300 °C, so the layer may not form.", "At 200 °C, with the inhibitor at 100 Pa and what it gives off at 0.1 Pa, this layer's free energy is about 1.7 eV a cell above that of the clean face, by r²SCAN+rVV10 and a lone molecule's thermal terms. So it would fill only with more of the inhibitor, or less of that gas."]}}}, "precursor_on_a_full_layer": {"oxidised Mo": {"note": "These take the layer as given, though r²SCAN+rVV10 doesn't show it to stay at 150 or 250 or 350 °C.", "cell": "1.46 nm², with 177 atoms in the slab and its layer, 1×1 k-points and a cutoff of 540 eV", "doubts": ["Some of these results are doubtful; see the notes after them."], "not_searched": ["The layer leaves no site for exchange of its Cl with the face's O–H.", "The clean face's reaction HfCl₄ → HfCl₃* + Cl* wasn't searched here."], "whole_molecule": {"held_by": "bonding of its Hf to the face's O", "shortest_distances_Å": {"its Hf to the face's O": 2.23}, "height_of_its_Hf_above_the_undisturbed_layer's_highest_heavy_atom_Å": -1.2, "bader_charge_of_the_bound_molecule_e": -0.05, "binding_energy_eV": {"r²SCAN+rVV10": -0.56, "rev-vdW-DF2": -0.4, "optB88-vdW": -0.68, "HSE06-D3(BJ)": -0.43, "spread": "0.28 eV (50%)"}, "vibrations": "estimated", "desorption": {"log10_prefactor_per_second_at_250_C": 17.8, "log10_rate_constant_per_second": {"r²SCAN+rVV10": [11.2, 12.5, "at once"], "rev-vdW-DF2": ["at once", "at once", "at once"], "optB88-vdW": [9.7, 11.3, 12.3], "HSE06-D3(BJ)": [12.7, "at once", "at once"]}}}, "notes_on_the_results": {"doubts": ["Other bonds changed too, or an inhibitor was pushed up, and the energies include that.", "D3's coefficients for Mo switch near these structures, by a step of about 0.18 eV for each such atom, so HSE06-D3(BJ)'s values are less sure."]}}, "SiO₂": "It wasn't calculated, since this layer isn't shown to stay at any of these temperatures, by any of the methods."}, "precursor_on_a_layer_with_one_molecule_missing": {"oxidised Mo": {"note": "These take the layer as given, though r²SCAN+rVV10 doesn't show it to stay at 150 or 250 or 350 °C.", "cell": "1.46 nm², with 165 atoms in the slab and its layer, 1×1 k-points and a cutoff of 540 eV", "doubts": ["Some of these results are doubtful; see the notes after them."], "not_searched": ["The clean face's reaction HfCl₄ → HfCl₃* + Cl* wasn't searched here."], "whole_molecule": {"held_by": "bonding of its Hf to the face's O, bonding of its Hf to an inhibitor's S and hydrogen bonding of its Cl to the face's H", "shortest_distances_Å": {"its Cl to the face's H": 1.98, "its Hf to an inhibitor's S": 2.92, "its Hf to the face's O": 2.14}, "height_of_its_Hf_above_the_undisturbed_layer's_highest_heavy_atom_Å": -2.9, "bader_charge_of_the_bound_molecule_e": -0.09, "binding_energy_eV": {"r²SCAN+rVV10": -1.34, "rev-vdW-DF2": -1.12, "optB88-vdW": -1.35, "HSE06-D3(BJ)": -1.32, "spread": "0.23 eV (17%)"}, "vibrations": "estimated", "desorption": {"log10_prefactor_per_second_at_250_C": 17.8, "log10_rate_constant_per_second": {"r²SCAN+rVV10": [1.8, 4.9, 7.0], "rev-vdW-DF2": [4.5, 7.1, 8.8], "optB88-vdW": [1.8, 4.9, 6.9], "HSE06-D3(BJ)": [2.2, 5.2, 7.2], "spread": [2.2, 1.9]}}}, "other_reactions": [{"equation": "[C₄H₉S]* + HfCl₄ → Cl* + [C₄H₉S]HfCl₃, where the inhibitor's group is in square brackets", "r²SCAN+rVV10": {"reaction_energy_with_the_by_product_in_the_gas_eV": 0.71}, "notes_on_the_results": {"doubts": ["It rises to its products, with no saddle.", "In the learned potential its products didn't keep the equation's bonds while they lay together on the surface, so only their energy apart is given."]}}], "notes_on_the_results": {"doubts": ["D3's coefficients for Mo switch near these structures, by a step of about 0.18 eV for each such atom, so HSE06-D3(BJ)'s values are less sure."]}}, "SiO₂": "It wasn't calculated, since this layer isn't shown to stay at any of these temperatures, by any of the methods."}, "comparison": {"about": "These are calculated steps on ideal slabs, and no forecast of whether or where a film grows, even where the methods agree. A rule that we built on such steps called 22 of 50 published cases of selective deposition rightly (44%), where always saying “no selectivity” gets 25. What follows comes from the same states as the rates above. The precursor's uptake is how often an empty site gains it for at least a second. Where the bound molecule stays that long, every collision is assumed to count, less any that a calculated saddle before that state turns back. Otherwise it's the collisions times the chance of its likeliest reaction that leaves its central atom there. It has a range where a product can fall back or carry that atom off, or where the whole molecule, if it ignored its neighbours, would fill most sites but leaves within a second, as the further step that uses that state up takes a second or no time. Where r²SCAN+rVV10 has a by-product leave within that second, its calculated exit is the further step, and gives no range. By our own criterion the inhibitor stays where a lone molecule takes the layer's form within 100 s at 100 Pa, and then can't return to the gas within a second. A form that loses an H to a metal, or an acidic one to a bare metallic nitride's N or a metal's adsorbed O (whose hop to the metal is assumed), stays instead unless it's over 0.2 eV uphill in free energy, with that H adsorbed or gone as H₂ at 0.1 Pa, and always where we lack the H's energy. The layer is then taken to be complete, unless heat removes one of its molecules, or takes one over the top of a scission on a metal (other than a β hydrogen's), within a second, which may only thin it, and the precursor then has no rate. Nor has it where a form that wouldn't last crosses such a top, or loses one of two fragments other than H, sooner than it returns to the gas. Otherwise, where no form stays the surface is taken to be clean, though a few molecules may still break there, and where only another form does, whose layer wasn't calculated, the precursor has no rate. A layer is full by our own cut-off on what a further molecule gains, and a missing molecule's site is as it was before the inhibitor came. Further bonds, cross-links and reactions of a molecule's leftover ligands are left out, and only a few sorts of loss were searched. A form that has given off a by-product is assumed not to return, though on a hydroxylated oxide it might, by taking a neighbouring OH's proton.", "the_inhibitor's_fate": {"oxidised Mo": {"r²SCAN+rVV10": ["reacts too slowly to stay", "reacts too slowly to stay", "reacts too slowly to stay"], "rev-vdW-DF2": ["reacts too slowly to stay", "reacts too slowly to stay", "stays"], "optB88-vdW": ["stays", "stays", "stays"]}, "SiO₂": {"r²SCAN+rVV10": ["reacts too slowly to stay", "reacts too slowly to stay", "reacts too slowly to stay"], "rev-vdW-DF2": ["reacts too slowly to stay", "reacts too slowly to stay", "reacts too slowly to stay"], "optB88-vdW": ["reacts too slowly to stay", "reacts too slowly to stay", "reacts too slowly to stay"], "HSE06-D3(BJ)": ["reacts too slowly to stay", "reacts too slowly to stay", "reacts too slowly to stay"], "ωB97M-V": ["reacts too slowly to stay", "reacts too slowly to stay", "reacts too slowly to stay"]}}, "log10_of_the_precursor's_uptake_on_oxidised Mo_over_that_on_SiO₂": {"without the inhibitor": {"r²SCAN+rVV10": [0.0, -0.1], "rev-vdW-DF2": [-0.1, 0.0], "optB88-vdW": [0.0, 0.0, -0.1], "HSE06-D3(BJ)": [-0.4, -0.7], "ωB97M-V": [-0.6, -1.1]}}, "at_250_C": {"without the inhibitor": "By r²SCAN+rVV10, on oxidised Mo the precursor is taken up by reacting (O–H* + HfCl₄ → O–HfCl₃* + HCl), at about 10^4 s⁻¹. On SiO₂ the precursor is taken up by reacting (O–H* + HfCl₄ → O–HfCl₃* + HCl), at about 10^4 s⁻¹. Its calculated uptake is within tenfold on the two by all 5 methods. It's over 1 s⁻¹ on both by all 5 methods."}}}